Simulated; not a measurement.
{"formula": "Cs4KNaSb2", "space_group": "P-6m2", "property": "relaxed structure and formation energy", "method": {"name": "r²SCAN+rVV10", "program": "dft"}, "notes": ["A learned potential took the relaxation's first steps, and DFT finished it. No distortion of lower symmetry was looked for, except any that an order of spins or orbitals brings, so the crystal may be unstable against one.", "The values with spin–orbit coupling rest on a further run, with no atom moved. All the others leave it out.", "The hull is built from a list of measured and predicted phases of these elements, in the same method. Most of those were relaxed by a learned potential and then loosely by DFT, which in a few left the potential's cell as it was.", "A label such as Cs1 counts that element's sites, in the structure's order.", "The formation energy is relative to bcc Cs, bcc K, bcc Na and rhombohedral Sb.", "Our list of phases has no other structure of this formula, so none was compared.", "Without spin–orbit coupling, a narrow gap in r²SCAN+rVV10 of a compound of Sb, Te, Hg or Tl can be too wide as well as too narrow."], "caution": "Some of these results are doubtful; see the notes after them.", "values": {"formation_energy_eV_per_atom": -0.563, "energy_above_hull_meV_per_atom": 20, "cohesive_energy_eV_per_atom": 1.91, "band_gap_eV": 0.57, "gap_is_direct": false, "least_direct_gap_eV": 0.73, "density_g_per_cm3": 3.7, "volume_Å3_per_atom": 46.94, "magnetic_order": "none", "formation_energy_with_spin_orbit_eV_per_atom": -0.566, "band_gap_with_spin_orbit_eV": 0.52, "least_direct_gap_with_spin_orbit_eV": 0.58, "dimensions_of_bonding": 3, "is_polar": false, "nearest_neighbours_Å": {"K–Sb": 3.46, "Na–Sb": 3.46, "Cs–Cs": 3.96}, "neighbours": {"Cs1": "4 Cs (1 at 3.96 and 3 at 4.03 Å), 3 Na at 3.99 Å and 4 Sb (3 at 3.99 and 1 at 4.05 Å)", "Cs2": "4 Cs (1 at 3.99 and 3 at 4.03 Å), 3 K at 4.00 Å and 4 Sb (3 at 4.00 and 1 at 4.03 Å)", "K": "3 Sb at 3.46 Å and 6 Cs at 4.00 Å", "Na": "3 Sb at 3.46 Å and 6 Cs at 3.99 Å", "Sb1": "3 K at 3.46 Å and 8 Cs (6 at 4.00 and 2 at 4.05 Å)", "Sb2": "3 Na at 3.46 Å and 8 Cs (6 at 3.99 and 2 at 4.03 Å)"}, "lowest_mixture_of_other_formulas": [{"formula": "Cs3Sb", "space_group": "Pmmn", "share_of_atoms": 0.625, "formation_energy_eV_per_atom": -0.578, "structure_is_from": "our own calculations"}, {"formula": "KNa2Sb", "space_group": "Fm-3m", "share_of_atoms": 0.25, "formation_energy_eV_per_atom": -0.589, "structure_is_from": "the Materials Project"}, {"formula": "CsK2Sb", "space_group": "Fm-3m", "share_of_atoms": 0.125, "formation_energy_eV_per_atom": -0.595, "structure_is_from": "the Materials Project"}], "energy_above_that_mixture_meV_per_atom": 20}, "structure": {"cell": {"a": 5.997, "c": 12.056}, "sites": [["Cs", "2g", 0, 0, 0.3358], ["Cs", "2h", "1/3", "2/3", 0.1654], ["K", "1e", "2/3", "1/3", 0], ["Na", "1f", "2/3", "1/3", 0.5], ["Sb", "1a", 0, 0, 0], ["Sb", "1d", "1/3", "2/3", 0.5]], "relaxed_in": "r²SCAN+rVV10", "before_relaxation": {"source": "a calculated one from the Open Quantum Materials Database", "space_group": "P-6m2", "cell": {"a": 6.057, "c": 12.37}, "sites": [["Cs", "2g", 0, 0, 0.3392], ["Cs", "2h", "1/3", "2/3", 0.1643], ["K", "1e", "2/3", "1/3", 0], ["Na", "1f", "2/3", "1/3", 0.5], ["Sb", "1a", 0, 0, 0], ["Sb", "1d", "1/3", "2/3", 0.5]]}}, "notes_on_the_results": {"notes": ["With a gap as narrow as this crystal's, r²SCAN+rVV10 can put the wrong valley lowest, as it does in Ge.", "No moments survive from a start with parallel spins.", "The band gap is indirect, from M to Γ. The least direct gap lies at Γ."], "on_the_method": {"known_error": "On compounds with a large volume per atom in our tests, it missed measured formation enthalpies by 0.06 eV per atom and volumes by 1.7% on average. Its competing phases and elements may have used any of our builds. Put on one zero, their energies agreed within 0.13 meV per atom in nine of ten, but about one magnetic run in fifty ended in another state."}}, "run_times": {"relaxation_and_ground_state": ["The learned potential PET-MAD, first guess at the structure, which DFT may not use (8 atoms): 12 s on 4 vCPUs (AMD EPYC).", "r²SCAN+rVV10 single point, 2 runs (8 atoms): 8 s (50 k-points) and 12 s (32 k-points, spin-polarised) on 4 vCPUs (AMD EPYC).", "r²SCAN+rVV10 relaxation (8 atoms, 75 k-points, 5 steps): 11 s on 4 vCPUs (AMD EPYC).", "r²SCAN+rVV10 relaxation (8 atoms, 147 k-points, 2 steps): 5 s on 16 vCPUs (Intel Xeon).", "r²SCAN+rVV10 single point with band energies (8 atoms, 81 k-points, bands at 57 k-points): 12 s on 16 vCPUs (Intel Xeon).", "r²SCAN+rVV10 single point with band energies (8 atoms, 81 k-points, bands at 18 k-points): 21 s on 4 vCPUs (Intel Xeon).", "r²SCAN+rVV10+SOC single point with band energies (8 atoms, 50 k-points, bands at 8 k-points): 7 s on 16 vCPUs (AMD EPYC).", "Together these used 11 vCPU-minutes."]}}